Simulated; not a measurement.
{"formula": "K3NdAc2Se6", "space_group": "C2/m", "property": "refractive index and optical absorption", "method": {"name": "r²SCAN+rVV10 by independent particles, moved to HSE06's gap, without excitons, local fields, phonons or spin–orbit coupling", "program": "our DFT code", "known_error": "We have no test with 4f electrons held in the core, and in our tests on 54 other crystals with direct gaps over 1.2 eV, it missed the refractive index measured below the gap by 3% on average."}, "notes": ["The 4f electrons of Nd are held in the core, so every transition from or to them is missing, and the real crystal can absorb light below these onsets.", "The onsets share the error of HSE06's gap. In our tests on six semiconductors with 4f electrons in the core, HSE06's gap was narrower than the measured one, mostly an edge of absorption, by 0.35 eV on average and by up to 0.6.", "Coordinates of k are in the reciprocal axes of the conventional cell.", "The remaining notes are on the crystal's structure and ground state.", "Nd is calculated as trivalent, with its 4f electrons held in the core, so their moment and levels are left out. Its PAW file is pslibrary's, regenerated with an added f projector that was set by agreement with VASP.", "The gap in r²SCAN+rVV10 is usually too narrow, but the 4f levels that are left out, above all Pr's and Tb's, can really lie inside a wide gap, and make the real one narrower still.", "With spin–orbit coupling a gap in r²SCAN+rVV10 is usually too narrow, so it needn't be nearer the real one than the gap without.", "The ground state's values with spin–orbit coupling are our DFT code's without it, plus the changes that VASP finds in r²SCAN, since our DFT code can't add it with our PAW files that hold 4f electrons in the core."], "caution": "Some of these results are doubtful; see the notes after them.", "structure": {"cell": {"a": 19.898, "b": 4.471, "c": 9.175, "beta": 105.24}, "sites": [["K", "2a", 0, 0, 0], ["K", "4i", 0.3331, 0, 0.6661], ["Nd", "2c", 0, 0, 0.5], ["Ac", "4i", 0.3353, 0, 0.1703], ["Se", "4i", 0.1557, 0, 0.5916], ["Se", "4i", 0.1725, 0, 0.0693], ["Se", "4i", 0.4962, 0, 0.2777]], "relaxed_in": "r²SCAN+rVV10", "starting_structure": "a calculated one from the Alexandria database"}, "values": {"refractive_index_at_long_wavelengths": 2.21, "electronic_permittivity": 4.89, "refractive_index_at_589_nm": 2.34, "refractive_index_at_589_nm_by_polarisation": {"at 34° from c": 2.24, "along b": 2.39, "at 49° from a": 2.39}, "birefringence_at_long_wavelengths": 0.115, "birefringence_at_589_nm": 0.151, "abbe_number": 12, "onset_of_direct_absorption_at_1_per_μm_eV": 3.37, "onset_above_band_gap_eV": 0.33, "onset_of_direct_absorption_at_10_per_μm_eV": 3.51, "direct_absorption_at_589_nm_per_μm": 0, "efficiency_of_an_ideal_solar_cell_0.5_μm_thick_by_direct_absorption_percent": 1.9}, "ground_state": {"method": "r²SCAN+rVV10", "program": "our DFT code", "energy_above_hull_meV_per_atom": 7, "magnetic_order_without_4f_moments": "none"}, "notes_on_the_results": {"notes": ["Every transition is moved up by 0.48 eV, which makes the least direct gap 3.17 eV, as in HSE06. The band gap in HSE06 is 3.04 eV, and without phonons nothing is absorbed between the two.", "The transition across r²SCAN+rVV10's least direct gap, at a point near k = (0.68, 0, −0.02), is weak: its Kane energy 2|p|²/m is 0.13 eV, as a mean over polarisations. That is summed over the 2 transitions within about 0.03 eV of the lowest. The first transition at that point whose mean Kane energy is 1 eV or more lies 0.29 eV higher.", "The polarisations' onsets lie close together: their spread, from where one reaches 1 per μm to where all do, is 0.08 eV.", "Up to 10 eV, the mean ε₂, smoothed by 0.1 eV, has peaks of 5.2 at 4.2 eV and 8.4 at 6.7 eV.", "Sunlight (AM1.5G) offers 1.6 mA/cm² above the band gap of 3.04 eV, of which a film 500 nm thick on a mirror, with no reflection at its front, absorbs 0.8 by direct transitions. With only the radiative loss of a perfect absorber with that gap, a film's efficiency would be 1.9%.", "Spin–orbit coupling, which is left out, narrows the least direct gap by an estimated 0.13 eV, and may move the onsets by as much.", "The remaining notes are on the crystal's structure and ground state.", "The ground state's band edges weren't searched for again with spin–orbit coupling, so its gap with that may be too wide."]}, "run_times": {"this_property": ["Our DFT code, HSE06 single point with band energies (12 atoms, 30 k-points, bands at 6 k-points): 9.2 min on 32 vCPUs (Intel Xeon).", "Our DFT code, r²SCAN+rVV10 single point with independent-particle optics, 2 runs (12 atoms, 60 k-points): 95 s (1 k-point for the optics, 57 empty bands) and 27 min (97 empty bands, k·p interpolation between the k-points) on 4 vCPUs (Intel Xeon).", "Together these used 6.8 vCPU-hours."]}}